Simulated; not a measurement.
{"step": "CH3CH2CH2CH* → CH3CH2CH2C* + H*", "face": "C54-TiSi₂(111)", "about": "Part of a network of reactions for the thermal atomic layer deposition of TiSi2 on itself. The slab was cut from the crystal at rev-vdW-DF2's lattice (a = 4.805, b = 8.267, c = 8.541 Å), and is 6.9 Å thick, with its lowest 42% of atoms held and Si outermost. In rev-vdW-DF2 it had the lowest surface energy of 26 endings of 9 low-index faces that aren't polar, each in its smallest cell, at chemical potentials midway between those of the film's equilibria with its two neighbouring solids. In rev-vdW-DF2's tests of this slab with Cl, CO and an adatom, a finer k-mesh than the energies' moved an energy of adsorption by up to 0.01 eV (1.1%), a wider cell (where the site was the same) by 0.006 eV (0.5%), and more held layers by 0.04 eV (3.5%), where the percentages are of those energies' mean size. The film is taken to be this form of the crystal, though it may grow in another, or be amorphous.", "method": "Plane-wave PAW DFT in our DFT code. rev-vdW-DF2 made the structures and vibrations, from starts that learned potentials proposed, and r²SCAN+rVV10, optB88-vdW and RPBE are single points on those structures. optB88-vdW is close kin to rev-vdW-DF2, so their agreement shows little, and RPBE has no dispersion, so it binds large fragments too weakly. A star marks what is adsorbed. Each fragment is alone in its cell on a clean face, where a film that grows is crowded and rough. Energies are electronic, with no zero-point energy unless they say so. The slab is Ti24Si48, with its lowest 30 atoms held, in a cell of 1.36 nm² by 25 Å, with a dipole correction. Its k-mesh is 2×2 shifted for structures and 3×3 for energies, which are extrapolated from a Gaussian smearing of 0.2 eV. Each energy had a search for lower electronic states. rev-vdW-DF2's also tested for a magnet, and the other methods have spin only where it found one. Wavenumbers are with the slab held still, so by the reduced mass the stretch of a bond to one of its atoms is too low, by up to about half where that atom is much the lighter. Reactants and products are each at their lowest found, and apart, from runs that aren't among those timed here. Atoms count as bonded within 1.22 times the sum of their covalent radii plus 0.1 Å, and hollows of different stacking aren't told apart.", "search": "The learned potential PET-MAD began 18 scans and 40 guesses with the bonds half made, and refined the lowest, which it also tried at 24 other places. Another learned potential climbed from 32 copies of the lowest tops. DFT tried 3 of the lowest paths, and a lower one may exist. Moves between sites and conformers are taken to be faster than the step. One calculator jumped between all these structures, which is the likely cause of any warning on its trajectory's energy.", "known_errors": ["Against 15 barriers of small molecules on Ru, Rh, Ir and NiAl, derived from measurements (three are those of functionals that match molecular beams, one of them RPBE), the mean absolute error was 0.41 eV (46% of the mean size) in rev-vdW-DF2, 0.50 (55%) in r²SCAN+rVV10, 0.35 (39%) in optB88-vdW and 0.16 (18%) in RPBE. On average rev-vdW-DF2 put the 7 from the gas 0.56 eV (77%) too low, the 5 splittings on the surface 0.29 eV (31%) too low and the 3 recombinations 0.28 eV (22%) too high. In rev-vdW-DF2, 29 differences between them of over 0.2 eV (0.87 on average) were 58% off, and 86% had the right sign. So rev-vdW-DF2 missed our pass mark (0.2 eV and 25%, with differences under 50% off and 85% right in sign). RPBE met it. Trends between faces are barely tested. No measured case had a halogen, a precursor or a large ligand, or was on Mo or a silicide.", "A random 162 steps were searched again on PET-MAD alone, about three times as hard and from another seed. In rev-vdW-DF2 its top was over 0.1 eV lower (about 14% of a typical barrier) in 24, and that much higher in 11. Only 10 of the lower ones were converged saddles that lead to the products, and those were at most 0.5 eV lower.", "As a test of the program alone, VASP made r²SCAN+rVV10 single points on the same structures for 1099 steps of smaller fragments without spin. Its barriers differed from our DFT code's by a mean 0.004 eV (0.6% of their mean size), and by at most 0.03."], "outcome": "The top is a saddle that was converged on DFT's forces, with a negative curvature along its mode. DFT relaxations from its two sides gave the structures before and after it. Those could stop at 0.05 eV/Å, so either may be a shelf and no true minimum.", "top_above_the_reactants_eV": {"rev-vdW-DF2": 0.57, "r²SCAN+rVV10": 0.61, "optB88-vdW": 0.61, "RPBE": 0.56, "range": "0.05 eV, 9% of their mean size (0.04 eV without RPBE)"}, "reaction_energy_eV": {"rev-vdW-DF2": 0.08, "r²SCAN+rVV10": 0.1, "optB88-vdW": 0.12, "RPBE": 0.14, "range": "0.06 eV, 55% of their mean size (0.04 eV without RPBE)", "signs": "agree"}, "rates": {"about": "By transition-state theory, at kT/h over the highest in free energy of the top and the two sides, with no tunnelling, diffusion or count of equivalent paths. Where two fragments meet, a constant is per site, and is to be multiplied by both coverages. The adsorbate's atoms vibrate harmonically on a rigid slab, with imaginary modes and those under 50 cm⁻¹ raised to that, which understates the entropy of what is loosely bound.", "°C": [200, 300, 400], "forward": {"rev-vdW-DF2_zero_point_change_to_the_top_eV": -0.14, "rev-vdW-DF2_prefactor_over_the_top_at_300_°C_per_s": "8.2e+12", "log10_rate_constant_per_s": {"rev-vdW-DF2": [8.3, 9.2, 9.8], "r²SCAN+rVV10": [7.8, 8.8, 9.5], "optB88-vdW": [7.8, 8.8, 9.4], "RPBE": [8.4, 9.3, 9.9], "range": [0.6, 0.5, 0.5], "range_without_RPBE": [0.5, 0.4, 0.4]}}, "backward": {"rev-vdW-DF2_zero_point_change_to_the_top_eV": -0.02, "rev-vdW-DF2_prefactor_over_the_top_at_300_°C_per_s": "4.6e+12", "log10_rate_constant_per_s": {"rev-vdW-DF2": [7.7, 8.6, 9.2], "r²SCAN+rVV10": [7.4, 8.3, 9.0], "optB88-vdW": [7.6, 8.5, 9.2], "RPBE": [8.4, 9.2, 9.7], "range": [1.0, 0.9, 0.7], "range_without_RPBE": [0.3, 0.3, 0.2]}}}, "in_rev-vdW-DF2": {"apart": {"CH3CH2CH2CH*": "C to 2 Si and 1 Ti; H to 1 Ti", "CH3CH2CH2C*": "C to 2 Si and 2 Ti", "H*": "H to 1 Si and 1 Ti"}, "along_the_path": {"before": {"eV_against_the_top_on_the_structures_mesh": -0.56, "parting_C1–H2_Å": 1.14, "bonded": "C to 2 Si and 1 Ti; H to 1 Ti"}, "top": {"eV_against_the_top_on_the_structures_mesh": 0.0, "parting_C1–H2_Å": 1.66, "bonded": "C to 2 Si and 1 Ti; H to 1 Si and 1 Ti"}, "after": {"eV_against_the_top_on_the_structures_mesh": -0.16, "parting_C1–H2_Å": 2.24, "bonded": "C to 2 Si and 1 Ti; H to 1 Si and 1 Ti"}}, "at_the_top": {"bonds_to_the_slab_Å": {"C1–Si(s)": [1.87, 1.92], "C1–Ti(s)": [2.22], "H2–Ti(s)": [1.8], "H2–Si(s)": [1.88]}, "own_bonds_Å": {"C1–C3": 1.52, "C3–C6": 1.54, "C6–C9": 1.53}, "bader_charge_e": -1.71, "bader_charges_e": {"C1": -1.59, "C3": 0.07, "C6": 0.06, "C9": 0.02}, "work_function_eV": {"clean": 4.68, "with_it": 4.35}, "d_band_centre_of_the_bonded_atoms_when_clean_eV": 1.13, "largest_move_of_a_slab_atom_Å": 0.34, "wavenumbers_cm-1": "913i 59 64 112 161 213 281 318 391 507 572 630 756 842 867 991 1047 1073 1080 1210 1239 1298 1322 1359 1419 1423 1438 1448 1604 2892 2909 2915 2933 2953 2978 3003", "structure_Å": "C1 0.00 0.00 0.77; H2 -0.59 -1.54 0.65; C3 -0.38 0.02 2.24; H4 -1.46 -0.20 2.33; H5 -0.24 1.05 2.64; C6 0.42 -0.97 3.11; H7 0.24 -1.99 2.74; H8 0.01 -0.93 4.13; C9 1.92 -0.70 3.15; H10 2.42 -1.38 3.85; H11 2.39 -0.85 2.17; H12 2.13 0.34 3.47; Ti(s) 0.13 -1.35 -0.99; Si(s) -1.00 0.95 -0.57; Si(s) 1.62 0.67 0.11; Si(s) -1.46 -3.07 -0.01"}}, "run_times": ["a search for a fragment's poses with the learned potential PET-MAD (84 atoms): 523 s on 16 vCPUs (AMD EPYC).", "a search for a step's saddles with the learned potential PET-MAD (84 atoms): 662 s on 16 vCPUs (AMD EPYC).", "rev-vdW-DF2 search for a saddle and its ends in our DFT code, with the learned potential PET-MAD choosing the steps (84 atoms): 823 s on 16 vCPUs (AMD EPYC).", "rev-vdW-DF2 relaxation of a slab in our DFT code (72 atoms): 25 s on 16 vCPUs (AMD EPYC).", "rev-vdW-DF2 single point on a slab in our DFT code, with a search for lower electronic states, 3 runs (72 to 84 atoms): 14 to 272 s each on 16 vCPUs (AMD EPYC).", "r²SCAN+rVV10 single point on a slab in our DFT code, with a search for lower electronic states, 2 runs (72 to 84 atoms): 85 to 126 s each on 16 vCPUs (AMD EPYC).", "optB88-vdW single point on a slab in our DFT code, with a search for lower electronic states, 2 runs (72 to 84 atoms): 27 to 45 s each on 16 vCPUs (AMD EPYC).", "RPBE single point on a slab in our DFT code, with a search for lower electronic states, 2 runs (72 to 84 atoms): 19 to 45 s each on 16 vCPUs (AMD EPYC).", "searches for saddles and their ends with a learned potential, and not DFT (84 atoms): 18 s on one shared H100.", "rev-vdW-DF2 force constants of an adsorbate by finite differences in our DFT code, 2 runs (84 atoms): 419 to 509 s each on 16 vCPUs (AMD EPYC)."]}